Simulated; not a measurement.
{"formula": "UNi4Sn", "space_group": "F-43m", "property": "surface energy and work function", "of": {"face": "(1 1 0)", "termination": "half a plane of Ni, with UNi2Sn at 1.24 Å beneath it as cut"}, "method": {"name": "r²SCAN on a slab", "program": "dft", "known_error": "In our r²SCAN tests on four faces of Fe and Ni, work functions were 0.25 to 1.0 eV too low, and Fe's mean surface energy matched measurement; other magnets' are untested."}, "notes": ["The slab was started in the crystal's magnetic order, and no other was tried at the face.", "Its f electrons can settle in other orbitals than the crystal's, which isn't checked directly. In our tests that moved a metal's surface energy by about 0.1 J/m², and made an oxide's far too high.", "The surface stress is rough: in our test on one face of a metal, it went from 0.8 to 1.9 N/m with the mesh and the thickness.", "The moments are sizes, for each element's outermost atoms, however deep those lie. Each is within a sphere whose radius is about 0.4 of its atom's shortest bond, so a change in that bond at the face changes the value by that alone.", "The cut leaves half of one plane on each side, and a face that ends in a whole plane can have very different values.", "The cut breaks 23.0 Ni–Sn (2.90 Å), 17.2 Ni–Ni (2.46 Å), 17.2 U–Ni (2.90 to 2.92 Å) and 5.7 U–Sn (3.04 Å) bonds per nm², for the two new faces together.", "The slab is bare and stoichiometric. A learned potential (PET-OMat) chose its cut and starting positions, from which r²SCAN relaxed it. A reconstruction may have been missed, and no other thickness was tried.", "The values leave out spin–orbit coupling.", "The remaining notes are on the crystal's structure and ground state.", "A partly filled 5f shell has several states in r²SCAN, and a calculation can end in one that is up to 0.1 eV per atom above the lowest, with another gap and another ranking of the magnetic orders. In our tests, r²SCAN's volumes for metals with moments on uranium ran from 4% too small to 7% too large.", "DFT can miss strong correlation in the 5f bands of uranium, so the real states at the Fermi level may be quite different.", "r²SCAN can give a metal moments that are too large, or that the real one lacks, and can choose the wrong order."], "caution": "The crystal's structure or ground state is in some doubt; see the notes after the results.", "values": {"surface_energy_J_per_m2": 1.49, "work_function_eV": 4.18, "tensile_surface_stress_averaged_over_directions_N_per_m": 2.8, "outer_atoms_move_out_from_slab_middle_A": {"Ni": -0.54}, "moment_within_spheres_of_topmost_atoms_μB": {"U": 1.93}, "their_moment_within_spheres_in_the_crystal_μB": {"U": 1.72}}, "structure": {"cell": {"a": 7.012}, "sites": [["U", "4a", 0, 0, 0], ["Ni", "16e", 0.6241, 0.6241, 0.6241], ["Sn", "4c", 0.25, 0.25, 0.25]], "relaxed_in": "r²SCAN", "starting_structure": "a calculated one from the Materials Project", "slab": {"atoms": 36, "thickness_A": 14.8, "surface_cell": {"a": 4.95, "b": 7.04, "gamma": 90.0}}}, "ground_state": {"method": "r²SCAN", "program": "dft", "energy_above_hull_meV_per_atom": 31, "magnetic_order": "antiferromagnetic", "kind_of_order_is_decided_in_this_method": false}, "notes_on_the_results": {"notes": ["Another cut of this face gives 1.49 J/m², as the mean of its two sides.", "Another cut of this face gives 1.47 J/m².", "The remaining notes are on the crystal's structure and ground state.", "The ground state's moments on uranium are the spins alone, without the orbital moments that spin–orbit coupling brings. The real moments on uranium, and their order, may be quite different, and in many such metals they vanish.", "The magnetic order is undecided, since the lowest states are too close to rank with confidence.", "In its magnetic order, a distortion strains the crystal by up to 0.4%, which is averaged out in the structure that is given."]}, "run_times": {"this_property": ["The learned potential PET-OMat, first guess at the structure, which DFT may not use (12 atoms): 10 s on 4 vCPUs (AMD EPYC).", "The learned potential PET-OMat, screening and relaxations of candidate slabs, 3 runs (at most 96 atoms): from 98 s (1 face) to 5.0 min (7 faces) on 16 vCPUs (AMD EPYC), summing to 8.3 min.", "r²SCAN relaxation in a fixed cell, 5 runs (spin-polarised, cell with vacuum): from 3.7 min (48 atoms, 36 k-points, 5 steps) to 11 min (36 atoms, 48 k-points, 7 steps) on 16 vCPUs (AMD EPYC), summing to 35 min.", "r²SCAN single point, 8 runs (spin-polarised): from 65 s (12 atoms, 1,232 k-points) to 5.8 min (36 atoms, 88 k-points, cell with vacuum) on 16 vCPUs (AMD EPYC), summing to 26 min.", "Together these used 19 vCPU-hours.", "These runs were for 5 cuts of its faces together."]}}